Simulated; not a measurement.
{"formula": "In3AsSe3", "space_group": "Cm", "property": "phonon spectrum", "method": {"name": "harmonic phonons by finite displacements in r²SCAN+rVV10", "program": "The DFT code for the forces and phonopy 4.13 for the dynamical matrices, with our own scripts for the force constants, their interpolation and the sums", "known_error": "In our tests of r²SCAN on insulators without moments, the highest optical frequency at Γ, without any longitudinal shift, was typically 1.3% from the measured one (91 crystals) and the entropy at 298 K 1.2% (62), with nine in ten within about 6 and 4%, but one soft polar mode was 30% too low. Those tests had phonopy's usual interpolation, and not this one, which hasn't been tested against measurement. It's least sure for the softest sound waves, which it can make too stiff or too soft, and so for the displacements, above all in layers, chains or molecules."}, "notes": ["The force constants are from frozen waves at 6 distinct wavevectors, on a superlattice that is at least 8 Å across.", "The LO–TO splitting is from Born charges and ε∞ found by perturbation theory with r²SCAN.", "The optical frequencies at Γ are without the shift of the longitudinal modes.", "On a superlattice under 10 Å across the displacements may be off by 5% or more, since it has few of the long waves on which they rest.", "The sums over the modes are given whether or not the crystal survives to each temperature, and leave out anharmonicity and thermal expansion.", "An instability between the calculated wavevectors could be missed, as could a weak one to a uniform strain.", "The Debye temperature is that of a Debye spectrum with the same mean frequency, and can lie far from the usual one, which rests on the sound waves.", "Wavevectors q are in the reciprocal axes of the conventional cell."], "caution": "The crystal's structure or ground state is in some doubt; see the notes after the results.", "values": {"has_imaginary_modes": false, "highest_frequency_cm-1": 253, "optical_frequencies_at_gamma_cm-1": [24, 43, 45, 54, 66, 86, 125, 162, 165, 170, 182, 186, 200, 214, 217, 226, 231, 241], "highest_longitudinal_frequency_at_gamma_cm-1": 253, "frequencies_at_zone_boundary_cm-1": {"q = (1, 0, 0)": [24, 28, 29, 31, 34, 52, 52, 66, 76, 125, 161, 162, 179, 183, 186, 204, 214, 216, 230, 237, 251], "q = (0, 0, 1/2)": [26, 26, 33, 41, 43, 55, 55, 76, 87, 118, 150, 162, 166, 185, 191, 211, 214, 218, 228, 234, 248], "q = (1, 0, 1/2)": [26, 31, 33, 42, 53, 57, 63, 67, 80, 119, 150, 161, 162, 185, 200, 205, 214, 220, 231, 241, 243], "q = (1/2, 1/2, 1/2)": [34, 44, 51, 57, 63, 66, 70, 86, 91, 150, 169, 175, 175, 187, 190, 200, 205, 219, 224, 230, 242], "q = (1/2, 1/2, 0)": [40, 54, 60, 63, 66, 73, 76, 84, 88, 139, 164, 169, 173, 188, 188, 203, 211, 220, 225, 231, 240]}, "dispersion_cm-1": {"(ζ, 0, 0)": {"ζ = 0": [0, 0, 0, 24, 43, 45, 54, 66, 88, 128, 161, 165, 171, 182, 186, 203, 214, 218, 229, 238, 253], "ζ = 1/4*": [9, 9, 22, 25, 42, 43, 54, 64, 86, 128, 162, 164, 172, 182, 186, 203, 214, 218, 229, 237, 253], "ζ = 1/2*": [17, 17, 26, 40, 40, 41, 53, 60, 82, 128, 162, 163, 175, 182, 186, 204, 214, 217, 230, 237, 252], "ζ = 3/4*": [22, 23, 28, 36, 36, 51, 52, 62, 78, 126, 161, 162, 178, 183, 186, 204, 214, 216, 230, 237, 251], "ζ = 1": [24, 28, 29, 31, 34, 52, 52, 66, 76, 125, 161, 162, 179, 183, 186, 204, 214, 216, 230, 237, 251]}, "(0, ζ, 0)": {"ζ = 0": [0, 0, 0, 30, 43, 46, 54, 66, 86, 125, 165, 170, 170, 182, 197, 200, 217, 226, 228, 231, 241], "ζ = 1/4*": [27, 39, 48, 51, 56, 67, 70, 80, 89, 127, 164, 168, 174, 180, 195, 203, 210, 224, 227, 230, 240], "ζ = 1/2*": [43, 52, 54, 65, 67, 73, 80, 84, 86, 139, 164, 168, 174, 187, 189, 204, 209, 220, 226, 231, 240], "ζ = 3/4*": [34, 42, 49, 52, 59, 64, 70, 79, 82, 126, 157, 172, 175, 180, 193, 202, 214, 221, 228, 232, 242], "ζ = 1": [24, 28, 29, 31, 34, 52, 52, 66, 76, 125, 161, 162, 179, 183, 186, 204, 214, 216, 230, 237, 251]}, "(0, 0, ζ)": {"ζ = 0": [0, 0, 0, 24, 44, 45, 54, 66, 86, 125, 161, 165, 171, 186, 186, 213, 214, 218, 226, 234, 247], "ζ = 1/8*": [9, 11, 19, 25, 45, 47, 54, 64, 86, 125, 162, 163, 171, 186, 187, 213, 214, 218, 227, 234, 247], "ζ = 1/4*": [17, 20, 26, 33, 44, 55, 57, 61, 87, 122, 158, 162, 169, 186, 189, 212, 214, 219, 227, 234, 247], "ζ = 3/8*": [24, 25, 30, 41, 42, 55, 57, 69, 88, 119, 153, 162, 167, 185, 190, 211, 214, 219, 228, 234, 248], "ζ = 1/2": [26, 26, 33, 41, 43, 55, 55, 76, 87, 118, 150, 162, 166, 185, 191, 211, 214, 218, 228, 234, 248]}}, "density_of_states": {"bin_width_cm-1": 20, "percent_of_modes": [0, 9, 15, 12, 6, 0, 4, 3, 12, 10, 12, 12, 5]}, "mean_frequency_cm-1": 136, "mean_frequency_by_element_cm-1": {"In": 122, "As": 178, "Se": 136}, "debye_temperature_of_the_mean_frequency_K": 261, "widest_gap_cm-1": 23, "branch_groups": [{"branches": 9, "range_cm-1": [0, 95], "kinetic_energy_percent": {"In": 53, "Se": 39}}, {"branches": 12, "range_cm-1": [118, 253], "kinetic_energy_percent": {"Se": 46, "In": 35, "As": 19}}], "zero_point_energy_meV_per_atom": 25.3, "vibrational_free_energy_meV_per_atom": {"50 K": 24, "100 K": 17, "200 K": -9, "298 K": -46, "600 K": -204, "1000 K": -473}, "vibrational_entropy_J_per_K_mol_atoms": {"50 K": 7.7, "100 K": 17.5, "200 K": 31.7, "298 K": 41.0, "600 K": 58.0, "1000 K": 70.7}, "isochoric_heat_capacity_J_per_K_mol_atoms": {"50 K": 10.4, "100 K": 17.8, "200 K": 22.6, "298 K": 23.8, "600 K": 24.7, "1000 K": 24.8}, "isochoric_specific_heat_at_298_K_J_per_g_K": 0.254, "mean_on_site_force_constant_N_per_m": {"In": 138, "As": 163, "Se": 108}, "rms_displacement_along_one_axis_at_298_K_Å": {"In": 0.128, "As": 0.118, "Se": 0.14}, "rms_displacement_along_one_axis_at_0_K_Å": {"In": 0.044, "As": 0.044, "Se": 0.049}, "rms_displacement_by_axis_at_298_K_Å": {"In": {"a": 0.127, "b": 0.127, "c": 0.13}, "As": {"a": 0.113, "b": 0.124, "c": 0.116}, "Se": {"a": 0.127, "b": 0.16, "c": 0.13}}}, "structure": {"cell": {"a": 13.842, "b": 4.151, "c": 7.222, "beta": 100.05}, "sites": [["In", "2a", 0, 0, 0], ["In", "2a", 0.2285, 0, 0.7639], ["In", "2a", 0.488, 0, 0.4961], ["As", "2a", 0.4215, 0, 0.8107], ["Se", "2a", 0.1847, 0, 0.0887], ["Se", "2a", 0.6791, 0, 0.5337], ["Se", "2a", 0.9121, 0, 0.2988]], "relaxed_in": "r²SCAN+rVV10", "starting_structure": "a calculated one from the Materials Project"}, "ground_state": {"method": "r²SCAN+rVV10", "program": "dft", "energy_above_hull_meV_per_atom": 18, "magnetic_order": "none"}, "notes_on_the_results": {"notes": ["For the interpolation, each force constant, apart from the dipoles' part, which is summed by Ewald's method, is shared among its pair's periodic images, with weights that fall as the seventh power of their distance, and the shares are then adjusted to meet Born and Huang's conditions of rotational invariance and zero stress. That leaves the modes at the superlattice's own wavevectors as they were calculated.", "The zone's boundary is listed only where a wave doubles the cell. The softest mode there has 42% of its kinetic energy on Se, 41% on In and 17% on As, and moves the atoms mostly along b. Se moves furthest.", "The dispersion's lines are in the reciprocal axes of the conventional cell, and run from Γ up to the wave that doubles the primitive cell. A point with * is interpolated, which is least sure for the lowest branches, and can make a real mode imaginary, or an imaginary one real. At ζ = 0 the longitudinal modes have their shift for that direction. On a superlattice under 10 Å across, a low mode with * can be off by half or more, as one was in our test of HfVGe.", "The remaining notes are on the crystal's structure and ground state.", "In r²SCAN+rVV10, a gap as narrow as this crystal's is often half the real one, or less."]}, "run_times": {"this_property": ["r²SCAN+rVV10 single point, 113 runs: from 14 s (7 atoms, 288 k-points) to 58 s (14 atoms, 144 k-points) on 16 vCPUs, summing to 67 min.", "r²SCAN DFPT permittivity and Born charges with their ground state (7 atoms, 200 k-points, further k-points of its own for the field's response): 80 s on 16 vCPUs (AMD EPYC).", "phonopy, phonon spectrum and thermal properties from given force constants (7 atoms): 2 s on 4 vCPUs (Intel Xeon).", "phonopy, phonon spectrum and thermal properties from given force constants (7 atoms): 11 s on 1 vCPU (Intel Xeon).", "phonopy, phonon density of states from given force constants (7 atoms): 4 s on 1 vCPU (Intel Xeon).", "phonopy, phonon dispersion from given force constants (7 atoms): 1 s on 1 vCPU (Intel Xeon).", "Together these used 18 vCPU-hours."]}}